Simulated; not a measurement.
{"formula": "Rb3AsS4", "space_group": "I-43m", "property": "refractive index and optical absorption", "method": {"name": "r²SCAN+rVV10 by independent particles, moved to HSE06's gap, without excitons, local fields, phonons or spin–orbit coupling", "program": "dft", "known_error": "In our tests on 54 crystals with direct gaps over 1.2 eV, it missed the refractive index measured below the gap by 3% on average, while Abbe numbers were about a quarter too high, and absorption near the edge was often only half the measured."}, "notes": ["The onsets share the error of HSE06's gap. In our tests on 150 semiconductors to which it gave 1 to 4 eV, HSE06 missed the measured gap by 0.3 eV on average, and was up to about 1 eV too narrow in ionic ones.", "The remaining notes are on the crystal's structure and ground state.", "The gap in r²SCAN+rVV10 is typically 20 to 30% too narrow, by our tests."], "caution": "The crystal's structure or ground state is in some doubt; see the notes after the results.", "structure": {"cell": {"a": 7.886}, "sites": [["Rb", "6b", 0, 0.5, 0.5], ["As", "2a", 0, 0, 0], ["S", "8c", 0.1604, 0.1604, 0.1604]], "relaxed_in": "r²SCAN+rVV10", "starting_structure": "a calculated one, made by putting other elements into a structure from the Materials Project or the Crystallography Open Database and relaxing it with the learned potential PET-OMat"}, "values": {"refractive_index_at_long_wavelengths": 1.94, "electronic_permittivity": 3.76, "refractive_index_at_589_nm": 2.01, "abbe_number": 19, "onset_of_direct_absorption_at_1_per_μm_eV": 3.85, "onset_above_band_gap_eV": 0.51, "onset_of_direct_absorption_at_10_per_μm_eV": 4.0, "direct_absorption_at_589_nm_per_μm": 0, "efficiency_of_an_ideal_solar_cell_0.5_μm_thick_by_direct_absorption_percent": 0.4}, "ground_state": {"method": "r²SCAN+rVV10", "program": "dft", "energy_above_hull_meV_per_atom": 51, "magnetic_order": "none"}, "notes_on_the_results": {"notes": ["Every transition is moved up by 0.84 eV, which makes the least direct gap 3.34 eV, as in HSE06. That is also its band gap.", "The transition across r²SCAN+rVV10's least direct gap, at H, is forbidden or nearly so: its Kane energy 2|p|²/m is under 0.01 eV. The first transition at that point whose mean Kane energy is 1 eV or more lies 2.30 eV higher.", "Direct absorption that is under 1 per μm, but can still matter in a thick piece, begins at the least direct gap of 3.34 eV.", "Up to 10 eV, the mean ε₂, smoothed by 0.1 eV, has 5 peaks, of which the lowest in energy and the most prominent are 4.1 at 4.4 eV, 7.9 at 6.5 eV, 7.0 at 7.4 eV and 7.5 at 9.3 eV.", "The remaining notes are on the crystal's structure and ground state.", "The crystal lies 51 meV per atom above another structure of this formula, one from Alexandria in space group Pnma."]}, "run_times": {"this_property": ["HSE06 single point (8 atoms, 32 k-points): 17 s on 16 vCPUs (Intel Xeon).", "r²SCAN+rVV10 single point with independent-particle optics (8 atoms, 4×4×4 k-mesh, 77 bands, k·p interpolation between the k-points): 26 s on 4 vCPUs (Intel Xeon).", "r²SCAN+rVV10 single point with independent-particle optics (8 atoms, 4×4×4 k-mesh, 1 k-point for the optics, 16 empty bands): 9 s on 4 vCPUs (AMD EPYC).", "Together these used 6.9 vCPU-minutes."]}}